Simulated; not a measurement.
{"property": "binding of a point defect to a dislocation", "host": "Ge", "host_structure": "diamond-cubic", "dislocation": "30° Shockley partial", "burgers_vector": "1/6⟨112⟩, 2.32 Å long", "line": "⟨110⟩", "glide_plane": "{111}", "form": "glide set, with its core atoms paired along the line", "defect": "Sn in place of Ge", "series": ["Substitutes for Ge, and its vacancy, at the 30° Shockley partial in Ge, by defect", "Sn in place of Ge at the dislocations of Ge, by dislocation", "Substitutional Sn at the 30° Shockley partial in diamond-cubic elements, by host"], "definition": "The defect's energy in the perfect crystal less that at its best place found at the core, each over the same cell without it, so that a positive value means attraction. The defect is defined by the atoms added and removed, and may take any shape. The main value has the Fermi level at the middle of each method's own gap, and on each side the charge that HSE06 makes stable there, among those found. The cores' own bands keep their filling.", "cell": "A periodic cell of 576 atoms, 16.1 Å long along the line, has two straight dislocations of opposite sign, joined by a ribbon of intrinsic stacking fault. Each lies 19 Å from the nearest other, and the cell was strained to cancel its mean stress, except along the line. One dislocation takes the defect.", "method": "Plane-wave PAW DFT in our DFT code, at 0 K, with no vibrations or spin–orbit coupling. Every run has a cutoff of 330 eV (the middle of its fade, and below the program's default for many elements), with our DFT code's larger frozen core for Ge, and Gaussian smearing of 0.01 eV. r²SCAN relaxed the structures, at its own lattice. The values in HSE06 and a dielectric-dependent r²SCAN hybrid (5.6% exact exchange, which is 1/ε∞ in r²SCAN) are single points on those. Each supercell's energy follows our DFT code's search for lower electronic states, magnetic ones included. The reference is a perfect supercell of 576 atoms with the same length along the line. Forces are under 0.02 eV/Å, at the k-point (¼, ¼, ¼). Charged cells have Kumagai and Oba's correction, with r²SCAN's static permittivity (a mean of 17.7), and the two cells are aligned by the potential at the atoms farthest from the cores. A charge counts only where our own test finds its carriers bound to the defect, and not spread through the cell or along a core. A carrier that only a hybrid's own relaxation would trap is missed.", "search": "At the core the learned potential PET-MAD made 79 relaxations, from unlike sites and from random leaps. At each charge of the main search another learned potential relaxed 59 starts. DFT relaxed 13 structures: the lowest of those and some sites picked for their strain or bonding, and at other charges its own lowest and some with a bond opened. The perfect crystal was searched likewise, with 3 in DFT.", "known_errors": "This kind of calculation missed its small check against measurements. In Si, r²SCAN binds neutral O 44% and neutral B 90% more strongly than measured, and neutral Au 53% more weakly, though measurements average over sites. A weaker check of sites, mostly against images of nitride alloys, passed with 9 of 10: in eight cases in GaN, AlN and diamond (four from one experiment) r²SCAN puts the solute on the observed side of the core, as its size alone would, and in GaN it picks the dislocation that gathers more Al, but not the one that gathers more Mg. Binding energies in other hosts, and the charge levels, are unchecked. In 15 repeats, a cell with 1.8 times the atoms changed r²SCAN's binding by 0.025 eV (3%) on average, and by up to 0.08 eV (20%) for a charged dopant in GaAs. In 5, a longer line changed it by 0.016 eV (1%) on average. In 29 random cases, two searches from different seeds, one twice as wide and neither with exchanges of atoms, gave main values within 0.05 eV in 25. For a vacancy and an interstitial in SiC they differed by 0.6 and 0.7 eV (19 and 66%). In 6 cases the energy at some charge differed by over 0.1 eV, so the other charges and the levels are less sure. On 67 bindings in 14 semiconductors, r²SCAN in VASP differed by 0.024 eV (2%) on average, and at most by 0.18 eV (43%), for Cu in InP. That leaves out five in which VASP ended in another spin state, and those in which it gave no value. In 58 tests of r²SCAN, PBEsol and RPBE on small cells, these settings gave forces within 0.5% of those at 600 eV with the default cores.", "doubts": ["Some of these results are doubtful; see the notes after them."], "charge": {"at_the_core": 0, "in_the_perfect_crystal": 0}, "binding_energy_eV": {"r²SCAN": 0.24, "HSE06": 0.24, "dielectric-dependent r²SCAN hybrid": 0.25}, "agreement": "All find attraction. They span 0.01 eV, or 4% of their mean size.", "by_charge": {"+2": {"r²SCAN at the core": "leaves holes in a band", "r²SCAN in the perfect crystal": "leaves holes in a band"}, "0": {"r²SCAN at the core": "4 Ge at 2.58–2.67 Å, 0.0 μB", "r²SCAN in the perfect crystal": "4 Ge at 2.59 Å, 0.0 μB", "binding_eV": {"r²SCAN": 0.24, "HSE06": 0.24}}, "−2": {"r²SCAN at the core": "leaves electrons in a band", "r²SCAN in the perfect crystal": "leaves electrons in a band"}}, "charge_levels": {"about": "Transitions between the charges that count, in eV above the perfect crystal's valence edge, so with no shallow, hydrogen-like ones. HSE06 has only the charges that r²SCAN makes stable in or near its gap, at the core or in the crystal. The core's are given only within the window in which the clean core stays neutral, as judged by the clean array's bands and by opening a bond to trap two carriers.", "r²SCAN": {"crystal's_gap": 0.34, "in_the_perfect_crystal": "none found", "window": [0.09, 0.23], "at_the_core": "none found", "binding_eV_with_the_Fermi_level_at_the_window's_ends": [0.24, 0.24]}, "HSE06": {"crystal's_gap": 0.77, "in_the_perfect_crystal": "none found", "window": [0.11, 0.61], "at_the_core": "none found", "binding_eV_with_the_Fermi_level_at_the_window's_ends": [0.24, 0.24]}}, "by_place": {"about": "r²SCAN's binding at each unlike place that it relaxed, with the charge 0 there and in the perfect crystal.", "columns": ["x from the core's middle (Å)", "y", "the clean site's volume (% over the crystal's)", "nearest atoms", "binding (eV)"], "rows": [[-0.5, -3.2, 5.8, "4 Ge at 2.58–2.67 Å", 0.24], [-0.5, -3.3, 4.3, "4 Ge at 2.57–2.68 Å", 0.24], [1.8, -2.5, 5.8, "4 Ge at 2.61–2.65 Å", 0.21], [-1.9, 0.0, 8.5, "4 Ge at 2.62–2.63 Å", 0.18], [0.2, 0.9, 1.7, "4 Ge at 2.56–2.71 Å", 0.06], [11.2, -9.2, 0.1, "4 Ge at 2.59–2.60 Å", 0.01, "between the dislocations"], [-1.1, 4.2, -4.8, "4 Ge at 2.55–2.59 Å", -0.2]]}, "structures_in_r²SCAN": {"about": "Of the main states. Atoms are given in Å from the guest, with z along the line, and at the core y normal to {111}. The crystal's nearest neighbours are 2.46 Å apart. A Löwdin charge depends on its basis, and suits only a comparison of the two places.", "clean_core": {"period_ang": 8.03, "in_8.03_ang_of_line": {"rings_of_3_4_5_or_7_atoms": {"5": 3}, "atoms_without_their_four_usual_neighbours": {}}, "shortest_and_longest_bonds_ang": {"Ge–Ge": [2.41, 2.57]}, "least_and_greatest_bond_angle_deg": [90, 126]}, "at_the_core": {"ang_from_the_core's_middle": 3.3, "side": "away from the extra half-plane (stretched)", "clean_site's_Voronoi_volume_percent_over_the_crystal's": 5.8, "clean_site's_neighbours": {"Ge": 4}, "electron's_potential_energy_at_the_clean_site_over_the_far_atoms'_eV": -0.11, "nearest_atoms": "4 Ge at 2.58–2.67 Å", "ang_off_its_site": 0.04, "host_atoms_that_moved_over_0.3_bonds": 0, "Lowdin_charge_e": 0.26, "moment_added_to_the_cell_muB": 0.0, "atoms": ["Sn 0.00 0.00 0.00", "Ge -1.33 0.80 2.06", "Ge -0.01 -2.63 0.10", "Ge 2.49 0.79 0.47", "Ge -1.32 0.82 -2.18", "Ge 3.58 -0.11 -1.56", "Ge -1.60 3.21 1.60", "Ge 0.00 -0.02 -4.02", "Ge 0.00 -0.02 4.06", "Ge 1.17 -3.41 -1.88", "Ge -3.62 -0.10 1.90", "Ge -2.37 -3.40 -0.01", "Ge 1.17 -3.40 2.15", "Ge -3.61 -0.09 -2.16", "Ge 2.62 3.22 0.93", "Ge 3.60 -0.12 2.46", "Ge 2.39 0.72 -3.58", "Ge -1.44 3.25 -2.57"]}, "in_the_perfect_crystal": {"nearest_atoms": "4 Ge at 2.59 Å", "ang_off_its_site": 0.0, "host_atoms_that_moved_over_0.3_bonds": 0, "Lowdin_charge_e": 0.26, "moment_added_to_the_cell_muB": 0.0, "relaxation_volume_from_the_cell's_pressure_ang3": 11.0, "atoms": ["Sn 0.00 0.00 0.00", "Ge 1.22 -0.87 2.11", "Ge 1.22 -0.87 -2.11", "Ge 0.00 2.59 0.00", "Ge -2.45 -0.87 0.00", "Ge 0.00 0.00 4.05", "Ge 0.00 0.00 -4.05", "Ge -3.51 0.00 2.02", "Ge -3.51 0.00 -2.02", "Ge -2.34 -3.31 0.00", "Ge 3.51 0.00 2.03", "Ge -1.17 3.31 2.02", "Ge 3.51 0.00 -2.03", "Ge 2.34 3.31 0.00", "Ge 1.17 -3.31 2.03", "Ge 1.17 -3.31 -2.03", "Ge -1.17 3.31 -2.02"]}}, "notes_on_the_results": {"doubts": ["Our DFT code warned of gap_may_close in HSE06 and the dielectric-dependent r²SCAN hybrid."]}, "run_times": ["r²SCAN relaxation of the host alone in the dipole's cell, with a search for lower electronic states, in our DFT code (576 atoms): 397 s on 32 vCPUs (AMD EPYC).", "a search of a defect's sites and shapes, with the learned potential PET-MAD, 2 runs (576 atoms): 189 to 251 s each on 16 vCPUs (AMD EPYC).", "r²SCAN relaxation of the defect in the dipole's cell, with a search for lower electronic states, in our DFT code, 13 runs (576 atoms): 478 to 750 s each on 32 vCPUs (AMD EPYC, Intel Xeon).", "relaxations with a learned potential, and not DFT, 6 runs (576 atoms): 3 to 9 s each on one shared H100.", "HSE06 single point of the defect in the dipole's cell, with a search for lower electronic states, in our DFT code (576 atoms): 51 s on one H100.", "HSE06 single point of the host alone in the dipole's cell, with a search for lower electronic states, in our DFT code (576 atoms): 48 s on one H200.", "r²SCAN relaxation of carriers that the clean core traps, in the dipole's cell, with a search for lower electronic states, in our DFT code, 2 runs (576 atoms): 408 to 462 s each on 32 vCPUs (AMD EPYC).", "dielectric-dependent r²SCAN hybrid single point of the defect in the dipole's cell, with a search for lower electronic states, in our DFT code (576 atoms): 66 s on one H200.", "dielectric-dependent r²SCAN hybrid single point of the host alone in the dipole's cell, with a search for lower electronic states, in our DFT code (576 atoms): 66 s on one H200.", "r²SCAN relaxation of the host alone in the perfect supercell, with a search for lower electronic states, in our DFT code (576 atoms): 359 s on 32 vCPUs (AMD EPYC).", "r²SCAN relaxation of the defect in the perfect supercell, with a search for lower electronic states, in our DFT code, 3 runs (576 atoms): 405 to 444 s each on 32 vCPUs (AMD EPYC).", "HSE06 single point of the defect in the perfect supercell, with a search for lower electronic states, in our DFT code (576 atoms): 46 s on one H200.", "HSE06 single point of the host alone in the perfect supercell, with a search for lower electronic states, in our DFT code (576 atoms): 46 s on one H200.", "dielectric-dependent r²SCAN hybrid single point of the defect in the perfect supercell, with a search for lower electronic states, in our DFT code (576 atoms): 63 s on one H200.", "dielectric-dependent r²SCAN hybrid single point of the host alone in the perfect supercell, with a search for lower electronic states, in our DFT code (576 atoms): 62 s on one H200."]}